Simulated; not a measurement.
{"material": "amorphous SiO₂/largely crystalline HfO₂ with an oxide layer of 75% Zr and 25% Y", "family": "dipole layers between amorphous silica and largely crystalline hafnia", "design": {"dopant": "Y", "codopant": "Zr", "share": 75}, "added_cations_1e14_per_cm2": {"Y": 1.81, "Zr": 5.44}, "method": "Learned potentials made this structure. NEP89 quenched the two films, and PET-MAD relaxed them, and then, with every mass set to 25 u, melted the middle of the stack at 5000 K, held it at 3200 K for 4.5 ps, cooled it to 1400 K in 9 ps and then to 100 K, and relaxed it. r²SCAN at 500 eV (PAW, Γ point, dipole correction) then relaxed it for up to 12 steps, towards 0.12 eV/Å. Atoms tagged 0 stayed where the potentials put them, and those tagged 2 moved as one body. The undoped stacks' and crystalline oxides' values were calculated beforehand in the DFT code, with the same PAW files. A threshold shift is the vacuum step of a blank, which is the same stack with a layer of HfO₂, less this stack's.", "check_against_measurements": "This method missed its check: for six elements, differences between mean shifts were 0.32 V off, where 0.25 was allowed and predicting no change gives 0.44. That supports a large change's direction, and not its size. The other quantities are unchecked. Measured with Y alone, in other stacks: −0.14 V for 0.1 nm of its oxide, and −0.22 V for 0.7 nm (Zheng et al., IEEE Transactions on Electron Devices, 2022). No measured shift was compared for Zr.", "limits": "There is no silicon channel, gate metal or fixed charge, and the layer was put at the interface by hand. The potentials have no explicit long-range electrostatics. PET-MAD's energies favour large dipoles more than r²SCAN's do, so it probably exaggerates differences between layers. The slab's free faces can set its gap. The melt's height is fixed by an assumed volume for each oxide, which the added thickness mostly repeats.", "note": "This is one small glass. Its step scatters from glass to glass by 0.6 to 1.2 V, depending on the layer, so only the mean of many is a prediction. A state's shares are as the DFT code divides it among the atoms, and another division would give other shares.", "zero_of_the_shifts": "The blank only adds HfO₂ to HfO₂, which should shift nothing, yet its vacuum step lies 0.26 ± 0.05 V from that of the stack with no layer, for an unknown cause. So the zero of these shifts is unsure by about that much, and those from the blank were mostly more negative than the measured ones. This layer's mean shift is negative from the blank and positive from the stack with no layer, so the calculation doesn't show which way it moves a threshold.", "threshold_shift_of_all_cells_V": {"mean": -0.12, "standard_error": 0.061, "cells": 127, "mean_from_the_stack_with_no_layer": 0.141}, "r2SCAN": {"vacuum_step_hafnia_less_silica_eV": -1.443, "slab_gap_eV": 4.367, "highest_filled_state_shares": {"Si": 0.0, "O": 0.95, "Hf": 0.04, "Zr": 0.0, "Y": 0.0}, "lowest_empty_state_shares": {"Si": 0.0, "O": 0.36, "Hf": 0.23, "Zr": 0.4, "Y": 0.0}, "threshold_shift_V": -0.341, "largest_force_left_eV_per_angstrom": 0.27, "dopants": {"Y": {"effective_coordination_number": 5.7, "oxygen_bond_angstrom": 2.283, "share_of_its_oxygens_on_Si": 0.08, "share_of_its_oxygens_on_Hf": 0.83}, "Zr": {"effective_coordination_number": 5.19, "oxygen_bond_angstrom": 2.069, "share_of_its_oxygens_on_Si": 0.23, "share_of_its_oxygens_on_Hf": 0.77}}, "Si_O_Si_bridges": 43, "oxygens_on_one_Si": 10, "O_O_bonds": 0}, "structure_from_the_learned_potentials": {"cell_angstrom": [10.5, 10.5, 29.0], "elements": "Si Si Si O O Si O Si O O O O O Si O Si O Si O O O Si O O Si O O O O O Si Si Si O Si Si O Si O O O O Si O Si O O O O O Si Si O O O Si Si O O O Si O O Si O O O O O O O O O O Hf O Hf Hf Hf O O Hf O O O O O O Hf Hf O Hf Hf O O Hf Hf O O Hf Hf Hf O O O Hf O Hf O Hf Hf O O O O O Hf O O Hf O O O O O O O O O O Hf O O O O O Hf O O Hf O O O Hf O O Zr O Y Zr O O O O Y O O O O O Zr Zr O O Zr Zr O", "tags": "01111111100001010101110111110010001100111110011111000000000100001001011121112222112112211221212212122121211122121112112211112121121122212122222111111111111111111111111", "positions_angstrom": [[6.223, 4.49, 6.434], [6.151, 4.626, 9.465], [9.132, 1.972, 10.378], [2.31, 1.299, 11.734], [0.964, 4.975, 11.981], [4.393, 3.862, 11.586], [1.081, 4.827, 9.201], [1.757, 5.28, 10.586], [3.095, 4.412, 10.79], [4.187, 0.811, 5.783], [7.568, 8.087, 5.885], [6.368, 3.982, 7.962], [7.666, 4.291, 5.686], [3.929, 8.829, 11.696], [9.73, 7.758, 7.366], [3.88, 1.092, 11.768], [4.166, 2.169, 7.978], [7.801, 0.37, 12.273], [9.373, 4.705, 7.62], [8.447, 6.483, 17.702], [1.365, 9.723, 13.661], [1.949, 8.196, 13.697], [4.89, 8.663, 6.238], [10.337, 0.932, 10.563], [10.498, 5.981, 12.798], [5.122, 5.862, 9.31], [9.218, 6.179, 11.839], [7.195, 10.275, 10.853], [3.679, 10.112, 8.077], [10.27, 10.38, 7.094], [7.449, 0.098, 9.239], [9.988, 9.17, 8.108], [6.169, 7.696, 6.694], [6.127, 0.39, 8.259], [5.047, 7.459, 9.253], [7.745, 5.534, 12.004], [9.416, 6.224, 5.337], [9.2, 7.764, 5.832], [9.629, 3.445, 9.98], [5.458, 3.523, 10.404], [4.348, 10.201, 12.459], [1.777, 6.892, 10.354], [2.178, 8.234, 9.51], [8.571, 9.499, 8.785], [10.389, 3.931, 8.633], [5.074, 8.154, 10.741], [8.145, 1.558, 9.178], [8.314, 1.895, 11.818], [3.517, 7.723, 8.679], [9.157, 10.174, 12.89], [9.216, 4.729, 5.99], [3.746, 9.859, 6.457], [6.428, 7.874, 8.318], [5.076, 3.48, 5.828], [2.205, 9.547, 5.916], [0.645, 10.102, 5.761], [0.906, 2.618, 6.091], [0.977, 9.071, 8.728], [0.717, 1.18, 5.289], [7.33, 5.214, 10.455], [3.995, 2.358, 6.357], [5.842, 6.102, 6.396], [2.51, 2.918, 5.965], [4.596, 0.791, 8.74], [4.492, 0.939, 10.289], [0.59, 2.769, 7.711], [10.373, 3.712, 5.414], [2.686, 9.228, 10.699], [10.183, 8.895, 5.066], [4.776, 4.945, 12.691], [6.769, 0.43, 13.522], [3.328, 7.9, 12.874], [9.779, 4.686, 22.112], [1.168, 3.396, 20.096], [7.82, 4.462, 18.178], [2.243, 7.623, 15.196], [1.03, 0.551, 22.405], [6.279, 8.459, 23.502], [2.775, 3.213, 23.504], [6.279, 9.933, 22.113], [4.89, 0.917, 16.472], [9.768, 2.409, 19.87], [6.278, 1.961, 21.92], [4.49, 6.042, 20.374], [4.6, 8.554, 16.732], [4.527, 1.916, 23.877], [1.028, 1.921, 23.878], [0.845, 10.024, 16.502], [4.449, 10.028, 18.023], [9.778, 3.215, 23.505], [2.78, 9.936, 22.119], [9.563, 7.075, 19.38], [6.275, 3.211, 23.504], [0.363, 6.435, 17.713], [1.029, 7.169, 23.878], [9.782, 8.464, 23.506], [4.774, 6.598, 16.832], [2.779, 1.963, 21.919], [4.726, 8.404, 19.42], [4.528, 0.549, 22.404], [4.526, 5.798, 22.398], [0.997, 10.444, 18.48], [6.282, 7.209, 21.915], [1.058, 6.258, 20.137], [8.024, 1.916, 23.876], [6.602, 1.116, 15.379], [9.833, 4.037, 18.456], [2.889, 2.187, 19.79], [8.029, 7.166, 23.871], [1.028, 5.802, 22.402], [6.244, 7.054, 19.841], [1.024, 4.363, 23.931], [3.052, 6.189, 18.053], [6.624, 2.89, 17.752], [7.757, 8.38, 19.482], [4.527, 4.357, 23.926], [2.994, 7.278, 19.773], [6.515, 6.507, 15.601], [9.784, 1.965, 21.921], [2.779, 8.462, 23.504], [2.202, 8.73, 18.485], [2.467, 3.348, 17.82], [7.829, 10.137, 16.482], [8.152, 0.796, 20.254], [8.027, 4.359, 23.927], [8.02, 5.908, 20.186], [9.781, 9.936, 22.118], [6.258, 0.225, 18.607], [7.906, 3.29, 19.902], [6.278, 4.683, 22.112], [1.096, 8.001, 16.717], [10.08, 8.919, 18.708], [4.53, 7.164, 23.871], [2.777, 7.213, 21.918], [9.789, 7.215, 21.918], [2.833, 0.8, 18.269], [8.027, 5.798, 22.4], [1.029, 0.837, 20.286], [2.775, 4.685, 22.116], [8.028, 0.548, 22.405], [4.531, 9.606, 23.929], [8.027, 9.608, 23.93], [1.031, 9.611, 23.934], [5.928, 4.931, 14.254], [7.737, 4.158, 13.011], [4.446, 0.8, 20.318], [9.1, 3.342, 14.286], [0.087, 2.104, 13.695], [9.642, 10.261, 15.132], [0.605, 0.686, 12.393], [4.405, 2.459, 12.429], [6.02, 3.016, 15.015], [8.393, 4.427, 16.038], [6.931, 6.418, 13.071], [4.536, 3.113, 16.936], [8.536, 1.755, 15.298], [6.009, 5.796, 18.218], [9.976, 5.36, 14.233], [9.791, 1.101, 18.284], [0.728, 7.368, 13.048], [1.293, 4.743, 18.527], [8.544, 6.442, 15.713], [9.829, 8.03, 15.64], [4.388, 5.019, 15.678], [6.234, 1.977, 19.736], [8.21, 10.116, 18.508], [4.587, 3.136, 19.315]]}, "structure_after_r2SCAN": {"cell_angstrom": [10.5, 10.5, 29.0], "elements": "Si Si Si O O Si O Si O O O O O Si O Si O Si O O O Si O O Si O O O O O Si Si Si O Si Si O Si O O O O Si O Si O O O O O Si Si O O O Si Si O O O Si O O Si O O O O O O O O O O Hf O Hf Hf Hf O O Hf O O O O O O Hf Hf O Hf Hf O O Hf Hf O O Hf Hf Hf O O O Hf O Hf O Hf Hf O O O O O Hf O O Hf O O O O O O O O O O Hf O O O O O Hf O O Hf O O O Hf O O Zr O Y Zr O O O O Y O O O O O Zr Zr O O Zr Zr O", "tags": "01111111100001010101110111110010001100111110011111000000000100001001011121112222112112211221212212122121211122121112112211112121121122212122222111111111111111111111111", "positions_angstrom": [[6.223, 4.49, 6.434], [6.173, 4.685, 9.429], [9.157, 1.96, 10.304], [2.261, 1.352, 11.784], [1.032, 4.909, 11.921], [4.476, 3.905, 11.49], [1.098, 4.828, 9.157], [1.811, 5.261, 10.525], [3.159, 4.405, 10.694], [4.187, 0.811, 5.783], [7.568, 8.087, 5.885], [6.368, 3.982, 7.962], [7.666, 4.291, 5.686], [3.957, 8.872, 11.656], [9.73, 7.758, 7.366], [3.833, 1.152, 11.754], [4.166, 2.169, 7.978], [7.749, 0.4, 12.173], [9.373, 4.705, 7.62], [8.06, 6.815, 17.274], [1.438, 9.684, 13.468], [2.006, 8.177, 13.574], [4.89, 8.663, 6.238], [10.362, 0.916, 10.484], [10.558, 5.932, 12.707], [5.076, 5.863, 9.268], [9.328, 6.184, 11.694], [7.127, 10.306, 10.784], [3.679, 10.112, 8.077], [10.27, 10.38, 7.094], [7.454, 0.111, 9.191], [9.988, 9.17, 8.108], [6.169, 7.696, 6.694], [6.127, 0.39, 8.259], [5.042, 7.464, 9.23], [7.833, 5.608, 11.906], [9.416, 6.224, 5.337], [9.2, 7.764, 5.832], [9.629, 3.455, 9.975], [5.571, 3.523, 10.356], [4.328, 10.252, 12.431], [1.811, 6.878, 10.33], [2.182, 8.231, 9.493], [8.571, 9.499, 8.785], [10.389, 3.931, 8.633], [5.096, 8.188, 10.704], [8.184, 1.551, 9.097], [8.328, 1.893, 11.727], [3.519, 7.739, 8.657], [9.073, 10.134, 12.76], [9.216, 4.729, 5.99], [3.746, 9.859, 6.457], [6.428, 7.874, 8.318], [5.076, 3.48, 5.828], [2.205, 9.547, 5.916], [0.645, 10.102, 5.761], [0.906, 2.618, 6.091], [0.977, 9.071, 8.728], [0.717, 1.18, 5.289], [7.309, 5.424, 10.372], [3.995, 2.358, 6.357], [5.842, 6.102, 6.396], [2.51, 2.918, 5.965], [4.596, 0.791, 8.74], [4.433, 0.964, 10.278], [0.59, 2.769, 7.711], [10.373, 3.712, 5.414], [2.686, 9.23, 10.683], [10.183, 8.895, 5.066], [4.955, 5.084, 12.452], [6.749, 0.557, 13.433], [3.422, 7.888, 12.825], [9.362, 5.067, 21.733], [0.71, 3.764, 19.722], [7.378, 4.86, 17.779], [2.232, 7.686, 15.122], [0.613, 0.932, 22.026], [5.862, 8.84, 23.122], [2.358, 3.594, 23.125], [5.862, 10.314, 21.733], [4.511, 1.212, 16.196], [9.335, 2.767, 19.471], [5.861, 2.342, 21.54], [4.071, 6.371, 19.991], [4.258, 8.962, 16.487], [4.11, 2.297, 23.498], [0.612, 2.302, 23.498], [0.546, 10.272, 16.176], [4.033, 10.401, 17.782], [9.361, 3.596, 23.125], [2.363, 10.317, 21.739], [9.129, 7.428, 19.007], [5.858, 3.593, 23.124], [-0.043, 6.827, 17.439], [0.612, 7.55, 23.498], [9.365, 8.845, 23.127], [4.301, 6.989, 16.389], [2.362, 2.344, 21.539], [4.303, 8.774, 19.162], [4.111, 0.93, 22.024], [4.109, 6.179, 22.018], [0.599, 10.783, 18.132], [5.865, 7.591, 21.536], [0.644, 6.591, 19.805], [7.607, 2.298, 23.496], [6.281, 1.381, 15.209], [9.392, 4.357, 17.979], [2.452, 2.563, 19.42], [7.612, 7.547, 23.492], [0.611, 6.184, 22.022], [5.801, 7.397, 19.449], [0.608, 4.744, 23.551], [2.587, 6.572, 17.675], [6.187, 3.245, 17.389], [7.349, 8.7, 19.14], [4.11, 4.738, 23.546], [2.576, 7.612, 19.421], [6.057, 7.011, 15.27], [9.368, 2.346, 21.541], [2.362, 8.843, 23.125], [1.823, 9.102, 18.193], [2.034, 3.727, 17.462], [7.471, 10.385, 16.243], [7.762, 1.194, 19.901], [7.61, 4.74, 23.547], [7.588, 6.245, 19.784], [9.364, 10.317, 21.738], [5.877, 0.587, 18.301], [7.488, 3.671, 19.504], [5.861, 5.064, 21.733], [0.823, 8.26, 16.415], [9.684, 9.282, 18.426], [4.113, 7.545, 23.491], [2.36, 7.594, 21.538], [9.372, 7.596, 21.539], [2.403, 1.197, 17.889], [7.61, 6.179, 22.02], [0.624, 1.21, 19.918], [2.358, 5.066, 21.736], [7.611, 0.929, 22.025], [4.114, 9.987, 23.55], [7.61, 9.989, 23.55], [0.614, 9.992, 23.555], [5.829, 5.108, 14.213], [7.73, 4.173, 12.729], [4.01, 1.155, 19.925], [9.012, 3.448, 14.057], [-0.108, 1.971, 13.704], [9.278, 10.571, 14.967], [0.562, 0.626, 12.342], [4.384, 2.534, 12.364], [5.625, 3.187, 14.738], [7.7, 4.87, 15.506], [7.224, 6.516, 13.136], [4.07, 3.386, 16.57], [8.192, 2.138, 15.226], [5.564, 6.194, 17.806], [9.972, 5.328, 14.113], [9.398, 1.431, 17.904], [0.817, 7.298, 12.96], [0.843, 5.095, 18.166], [8.098, 6.88, 15.237], [9.587, 8.279, 15.286], [4.126, 5.26, 15.35], [5.822, 2.367, 19.356], [7.82, 10.441, 18.244], [4.16, 3.499, 18.961]]}, "run_times": ["melt and quench of 2 cells with the learned potential PET-MAD, 64 runs (167 atoms): 2,131 to 6,857 s each on 4 vCPUs (AMD EPYC, Intel Xeon).", "r²SCAN relaxation, 127 runs (167 atoms): 118 to 1,053 s each on 16 vCPUs (AMD EPYC, Intel Xeon).", "HSE06 single point, 4 runs (167 atoms): 379 to 1,100 s each on 16 vCPUs (AMD EPYC)."]}